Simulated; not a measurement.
{"material": "A free film of polar orthorhombic (Pca2₁) Hf0.5Zr0.5O2 with (101) faces, 8 layers of cations thick, at its crystal's own lattice, with 1 × (HF taken up) on each face of the cell", "series": ["A free film of polar orthorhombic (Pca2₁) Hf0.5Zr0.5O2 with (101) faces, 8 layers of cations thick, at its crystal's own lattice, with both faces ended alike. What changes is the ending.", "A free film of a compound in the phase polar orthorhombic (Pca2₁) with (101) faces, 8 layers of cations thick, at its crystal's own lattice, with 1 × (HF taken up) on each face of the cell. What changes is the compound.", "A free film of Hf0.5Zr0.5O2 with faces that come from the fluorite cube's {110}, 8 layers of cations thick, at its crystal's own lattice, with 1 × (HF taken up) on each face of the cell. What changes is the phase and its face.", "A free film of polar orthorhombic (Pca2₁) Hf0.5Zr0.5O2 with (101) faces, 8 layers of cations thick, at its crystal's own lattice, with n × (HF taken up) on each face of the cell. What changes is the number n."], "method": "Plane-wave PAW DFT in VASP 6.6.1, with static nuclei and a 600 eV cutoff, on a neutral periodic film of Zr8Hf8O32F2H2 with 14 Å of vacuum and a dipole correction. It was cut from the crystal's r²SCAN+rVV10 structure (indexed on a cell of 5.248, 5.039 and 5.061 Å at 90.0°, 90.2° and 90.0°), with a face of 5.039 × 7.304 Å at 90.0°. Hf and Zr fill alternate planes, which cross the film. Energies are on a 2×1 k-mesh that is shifted off Γ. Levels are on a 2×2 one with Γ, which can miss a band's edge, and so are HSE06's energies, as differences from r²SCAN+rVV10's. One-shot HSE06 is HSE06's energy and levels on r²SCAN+rVV10's orbitals, without self-consistency. There is no vibrational energy, substrate or electrode. The learned potential PET-MAD, with an electrostatic term of ours, relaxed 850 arrangements of a face on 1 cut of the crystal, with the inside held, and then 29 whole films. It also relaxed 3 starts made from the forms that like films take at another thickness or strain, in a smaller cell or in a like compound, or from its own with Hf and Zr exchanged. This film comes from such a start. With steps from PET-MAD, r²SCAN+rVV10 relaxed 4 structures, and this is the lowest that keeps the phase. The others ended +0.24, +0.27 and -0.51 eV from it. No larger cell was searched, and no other phase unless this film or a like one fell into it. Every atom was free, with no symmetry. The other functionals' values are single points on that structure and on its crystal's. By our own marks, a film keeps its phase if at most a twentieth of its middle layers' bonds break, as few are new, and as vectors they lie within 0.35 Å of the crystal's on average. A bond that moves by over 1.2 Å counts as broken.", "known_errors": ["We have no measured energy for this sort of ending.", "The crystals' ionisation energies in HSE06, one-shot or self-consistent, against 9 from photoemission on oxides and GaN: 7% off on average (our mark is 10%), and 3 are too large in size; the changes between them are 71% off (mark 50%), and 24 of 27 go the right way. This missed our marks.", "A search with twice the effort, from another seed, found a lower form, by over 0.02 J/m², in 3 of 34 films with an ending or moved ions that keep their phase. The largest gain was 0.09 J/m², or 8% of their mean surface energy.", "The records give the forms so found, but a film with no such start may have missed as much.", "With hydrogen on the faces, the levels depend on which of several nearly tied arrangements is lowest. In 33 of our first 94 watered films with several forms, those within 0.1 eV of each other differed by over 0.5 eV in the vacuum's step, and by up to 1.9 eV, or 30% of an ionisation energy.", "In PBEsol, Quantum ESPRESSO's energies for each area differ from VASP's by 1.1% on average, in 82 of our bare films.", "On average over the 306 of our bare Hf0.5Zr0.5O2 films that had both, one-shot HSE06 differs from self-consistent HSE06 by 0.2% in the energy for each area, +0.05 eV (+0.6%) in the ionisation energy and +0.13 eV (+2.4%) in the gap."], "doubts": ["Some of these results are doubtful; see the notes after them."], "thickness_at_the_crystal's_density_nm": 1.45, "r²SCAN+rVV10_phase": "Of the 81 bonds that its middle has as cut, it has broken 1, and it has made 1 new. As vectors they lie 0.24 Å from the crystal's. The coordination there is 6.5. So it keeps its phase. It is only metastable, as another film that was found lies 0.51 eV a cell (32 meV per cation) lower in r²SCAN+rVV10, at the same lattice. Of the 81 bonds that that one's middle has as cut, it has broken 18, and it has made 8 new. As vectors they lie 0.69 Å from the crystal's. The coordination there is 6.8. So it has left its phase, as it was cut. Of the compound's crystals that we calculated, each turned and strained to fit, the nearest to its middle is polar orthorhombic (Pca2₁), with the atoms a root-mean-square 0.10 Å off, and the next is tetragonal (P4₂/nmc), at 0.40 Å. So it may be the same phase turned or shifted.", "energies": {"about": "The film's energy over that of its crystal and the gases, for the area of its two faces, so it's their mean. The cell takes up 2 HF, as free molecules at 0 K.", "excess_energy_J_per_m2": {"r²SCAN+rVV10": 0.906, "r²SCAN": 0.682, "PBEsol": 0.646, "LDA": 0.757, "one-shot HSE06": 0.582, "HSE06": 0.575, "spread_as_percent_of_the_main_value": 37}, "the_compound's_usual_phase": "monoclinic (P2₁/c)", "the_film's_energy_over_that_phase's_crystal_and_the_gases_meV_per_cation": {"r²SCAN+rVV10": 298.7, "r²SCAN": 250.5, "PBEsol": 240.7, "LDA": 260.8, "one-shot HSE06": 233.3, "HSE06": 231.7}, "its_own_crystal's_part_of_that_meV_per_cation": {"r²SCAN+rVV10": 38.7, "r²SCAN": 54.6, "PBEsol": 55.2, "LDA": 43.3, "one-shot HSE06": 66.1, "HSE06": 66.5}, "coverage": "2.72 × (HF taken up) per nm²", "energy_of_the_change_from_the_bare_film_eV": {"for": "each (HF taken up)", "r²SCAN+rVV10": -2.989, "r²SCAN": -2.914, "PBEsol": -2.724, "LDA": -2.983, "one-shot HSE06": -2.804, "HSE06": -2.803, "methods_agree_on_the_sign": "yes"}}, "r²SCAN+rVV10_stress": {"about": "The film's stress beyond its crystal's, as the mean of its two faces. It's positive where a face would shrink, and x is along the cell's first axis.", "excess_stress_N_per_m": {"xx": -2.99, "yy": 1.12, "xy": 0.4}}, "r²SCAN+rVV10_polarisation": {"the_crystal's_bound_charge_by_formal_charges": "0.87 e on each face of the cell (38 μC/cm²), positive on the bottom", "cations'_mean_shift_against_the_anions_along_x_y_and_the_normal_A": {"in_the_crystal": [0.0, -0.211, -0.197], "in_the_film's_middle": [-0.013, -0.146, -0.049]}, "about_that_shift": "The film's is the crystal's, plus the mean change in each middle cation's offset from the centre of the 8 anions that are its nearest in the unstrained crystal.", "that_shift_in_the_middle_along_the_crystal's_as_percent_of_it": 49}, "levels_eV": {"the_top's_vacuum_over_the_bottom's": {"r²SCAN+rVV10": 2.21, "r²SCAN": 2.22, "PBEsol": 2.02, "LDA": 2.01, "HSE06": 2.38}, "about_the_edges": "Against the vacuum beside each face. The film's own edges are its last filled and first empty levels, wherever in the film they lie. The crystal's edges are those of the bulk, placed by the mean potential at the middle layers' cations, so they leave out surface states and confinement.", "the_film's_own_edges": {"r²SCAN+rVV10": {"top": {"ionisation_energy": 8.18, "electron_affinity": 4.83}, "bottom": {"ionisation_energy": 5.97, "electron_affinity": 2.62}, "gap": 3.35}, "one-shot HSE06": {"top": {"ionisation_energy": 8.94, "electron_affinity": 4.33}, "bottom": {"ionisation_energy": 6.73, "electron_affinity": 2.12}, "gap": 4.61}, "HSE06": {"top": {"ionisation_energy": 9.01, "electron_affinity": 4.58}, "bottom": {"ionisation_energy": 6.63, "electron_affinity": 2.2}, "gap": 4.42}}, "the_crystal's_edges": {"r²SCAN+rVV10": {"top": {"ionisation_energy": 8.9, "electron_affinity": 4.4}, "bottom": {"ionisation_energy": 6.69, "electron_affinity": 2.19}, "gap": 4.5}, "one-shot HSE06": {"top": {"ionisation_energy": 9.65, "electron_affinity": 3.93}, "bottom": {"ionisation_energy": 7.44, "electron_affinity": 1.72}, "gap": 5.72}, "HSE06": {"top": {"ionisation_energy": 9.77, "electron_affinity": 4.14}, "bottom": {"ionisation_energy": 7.39, "electron_affinity": 1.76}, "gap": 5.63}}, "change_in_the_crystal's_ionisation_energy_from_the_bare_film_as_the_faces'_mean": {"r²SCAN+rVV10": 1.14, "one-shot HSE06": 1.14, "HSE06": 1.22, "methods_agree_on_the_sign": "yes"}, "a_triplet's_energy_over_this_state_in_r²SCAN+rVV10": "about 4.7. "}, "r²SCAN+rVV10_structure": {"about": "Coordinations are Hoppe's effective ones, with their weighted bond lengths. An anion's charge is Bader's, with its hydrogens'. A face's anions are those down to 1.2 Å under its outer layer of cations.", "space_group_within_0.05_A": "P1", "its_cut_leaves_two_like_faces": false, "the_crystal": {"coordination": 6.8, "bond_A": 2.139, "bader_charge_e": 2.67, "anions": ["4 O on 3 cations at 2.11 Å, -1.33 e", "4 O on 4 cations at 2.18 Å, -1.34 e"]}, "layers_of_cations_from_the_top": {"coordination": [5.5, 6.1, 6.5, 6.3, 6.5, 6.6, 6.3, 5.8], "bond_A": [2.073, 2.112, 2.13, 2.124, 2.124, 2.132, 2.118, 2.08], "bader_charge_e": [2.66, 2.66, 2.68, 2.67, 2.67, 2.67, 2.66, 2.65]}, "spacings_between_them_A": [1.686, 1.904, 1.833, 1.859, 1.787, 1.942, 1.511], "their_changes_from_the_crystal's_percent": [-7.3, 4.7, 0.8, 2.3, -1.7, 6.8, -16.9], "each_face's_anions_and_any_foreign_ones_inside": {"top": ["1 F on 1 cation at 1.92 Å, -0.71 e", "4 O on 3 cations at 2.10 Å, -1.31 e", "1 OH on 1 cation at 1.93 Å, -0.60 e"], "bottom": ["1 F on 1 cation at 1.95 Å, -0.74 e", "3 O on 3 cations at 2.12 Å, -1.30 e", "1 OH on 2 cations at 2.20 Å, -0.69 e"]}, "cell_A": [[5.039, 0.0, 0.0], [0.0, 7.304, 0.0], [0.0, 0.0, 30.3]], "fractional_positions": {"H": "0.8816 0.9476 0.7696; 0.8982 0.3285 0.2470", "F": "0.8206 0.2074 0.7633; 0.0964 0.0806 0.2304", "O": "0.8832 0.8332 0.7536; 0.4750 0.4894 0.7102; 0.9542 0.5132 0.6970; 0.5335 0.0095 0.6950; 0.0452 0.2041 0.6661; 0.9560 0.8168 0.6458; 0.4568 0.7196 0.6431; 0.5183 0.2765 0.6381; 0.9819 0.4839 0.6005; 0.5475 0.9857 0.5861; 0.0638 0.0872 0.5803; 0.5136 0.5196 0.5737; 0.0512 0.7508 0.5430; 0.4836 0.2391 0.5247; 0.9606 0.3443 0.5178; 0.5277 0.7806 0.5169; 0.9647 0.0063 0.4804; 0.5311 0.4993 0.4643; 0.4780 0.0354 0.4575; 0.0547 0.6109 0.4574; 0.0528 0.2704 0.4210; 0.4689 0.7643 0.4047; 0.5397 0.2843 0.3973; 0.9471 0.8679 0.3962; 0.0030 0.5223 0.3523; 0.5034 0.5427 0.3439; 0.5267 0.0179 0.3430; 0.0436 0.1235 0.3355; 0.0123 0.7967 0.2968; 0.4374 0.2834 0.2864; 0.4900 0.7767 0.2800; 0.9135 0.4103 0.2719", "Hf": "0.7246 0.2685 0.7036; 0.2389 0.4789 0.6530; 0.7531 0.7357 0.5890; 0.2678 0.9959 0.5265; 0.7428 0.2508 0.4658; 0.2774 0.5064 0.4072; 0.7348 0.7741 0.3438; 0.2684 0.0156 0.2859", "Zr": "0.7091 0.7346 0.7022; 0.2828 0.0010 0.6416; 0.7447 0.2645 0.5799; 0.2677 0.5247 0.5214; 0.7387 0.7821 0.4593; 0.2631 0.0393 0.4000; 0.7249 0.2899 0.3352; 0.2431 0.5565 0.2933"}}, "notes_on_the_results": {"doubts": ["By formal charges, the crystal's polarisation and any moved ions leave over 11 μC/cm² on each face. So its energy and stress include those of the field and the changed polarisation throughout it, and aren't its faces' own.", "Any faces with which it leaves its phase are passed over, so its faces needn't be those that it has at other thicknesses.", "The bare film that its change counts from is only metastable, 0.21 J/m² over one that has left the phase, in r²SCAN+rVV10.", "No barrier towards the lower film was calculated, so this one may only rest on a shoulder on the way there."]}, "run_times": ["a crystal's r²SCAN+rVV10 relaxation in VASP, with steps from PET-MAD, 5 runs (12 to 24 atoms): 246 to 776 s each on 16 vCPUs (AMD EPYC, Intel Xeon).", "a search of the faces with the learned potential PET-MAD, 5 runs (48 to 52 atoms): 270 to 703 s each on 16 vCPUs (AMD EPYC).", "a film's r²SCAN+rVV10 relaxation in VASP, with steps from PET-MAD, 9 runs (48 to 52 atoms): 386 to 1,615 s each on 16 vCPUs (AMD EPYC, Intel Xeon).", "relaxations with the learned potential PET-MAD, 7 runs (48 to 52 atoms): 37 to 109 s each on 8 vCPUs (AMD EPYC, Intel Xeon).", "a film's single points in VASP, in r²SCAN+rVV10, r²SCAN, PBEsol and the LDA, with Bader's charges by critic2, 2 runs (48 to 52 atoms): 778 to 1,227 s each on 16 vCPUs (AMD EPYC).", "a film's r²SCAN+rVV10 single point in VASP, as a triplet (52 atoms): 1,624 s on 16 vCPUs (AMD EPYC).", "a film's one-shot HSE06 single point in VASP, after one in r²SCAN+rVV10, 2 runs (48 to 52 atoms): 612 to 934 s each on 16 vCPUs (AMD EPYC, Intel Xeon).", "a film's HSE06 single point in VASP, after one in r²SCAN+rVV10, 2 runs (48 to 52 atoms): 5,408 to 7,544 s each on 32 vCPUs (Intel Xeon).", "a crystal's single points in VASP, in r²SCAN+rVV10, r²SCAN, PBEsol and the LDA, with Bader's charges by critic2 (12 atoms): 143 s on 8 vCPUs (Intel Xeon).", "a crystal's one-shot HSE06 single point in VASP, after one in r²SCAN+rVV10, 3 runs (12 atoms): 174 to 288 s each on 8 vCPUs (AMD EPYC).", "a crystal's HSE06 single point in VASP, after one in r²SCAN+rVV10, 3 runs (12 atoms): 929 to 1,161 s each on 32 vCPUs (AMD EPYC).", "a crystal's single points in VASP, in r²SCAN+rVV10, r²SCAN, PBEsol and the LDA, with Bader's charges by critic2, 2 runs (12 atoms): 169 to 322 s each on 16 vCPUs (AMD EPYC).", "a molecule's r²SCAN+rVV10 relaxation in VASP, and its single points in the other functionals (2 atoms): 496 s on 16 vCPUs (AMD EPYC)."]}